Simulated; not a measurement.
{"formula": "Cs2InCmI6", "space_group": "Fm-3m", "property": "refractive index and optical absorption", "method": {"name": "r²SCAN+rVV10 by independent particles, moved to HSE06's gap, without excitons, local fields, phonons or spin–orbit coupling", "program": "dft", "known_error": "We have no test on magnets, and in our tests on 54 other crystals with direct gaps over 1.2 eV, it missed the refractive index measured below the gap by 3% on average."}, "notes": ["Spin–orbit coupling, which is left out, narrows the band gap by an estimated 0.23 eV, and may move the onsets by as much.", "The onsets share the error of HSE06's gap. We have no test on such magnets, and in our tests on four magnetic dioxides of actinides HSE06 missed the measured gap by 0.3 eV on average.", "The remaining notes are on the crystal's structure and ground state.", "Nearly all the compounds of Cm from which the hull is built are copies of like elements' compounds, so a missing competing phase is likelier than usual.", "The gap of a halide in r²SCAN+rVV10 is typically 25 to 35% too narrow, by our tests.", "With spin–orbit coupling a gap in r²SCAN+rVV10 is usually too narrow, so it needn't be nearer the real one than the gap without.", "r²SCAN+rVV10 can choose the wrong magnetic order, or give one to a crystal that really has none."], "caution": "Some of these results are doubtful; see the notes after them.", "structure": {"cell": {"a": 12.6}, "sites": [["Cs", "8c", 0.25, 0.25, 0.25], ["In", "4a", 0, 0, 0], ["Cm", "4b", 0.5, 0.5, 0.5], ["I", "24e", 0.258, 0, 0]], "relaxed_in": "r²SCAN+rVV10", "starting_structure": "a guess, made by putting other elements into another crystal's structure, with its cell estimated from like compounds, by learned potentials and a fit to DFT's volumes"}, "values": {"refractive_index_at_long_wavelengths": 2.0, "electronic_permittivity": 4.0, "refractive_index_at_589_nm": 2.11, "abbe_number": null, "onset_of_direct_absorption_at_1_per_μm_eV": 2.85, "onset_above_band_gap_eV": 0.23, "onset_of_direct_absorption_at_10_per_μm_eV": 4.07, "direct_absorption_at_589_nm_per_μm": 0, "efficiency_of_an_ideal_solar_cell_0.5_μm_thick_by_direct_absorption_percent": 5.9}, "ground_state": {"method": "r²SCAN+rVV10", "program": "dft", "energy_above_hull_meV_per_atom": 60, "magnetic_order": "ferromagnetic", "kind_of_order_is_decided_in_this_method": false}, "notes_on_the_results": {"notes": ["Every transition is moved up by 0.77 eV, which makes the least direct gap 2.61 eV, as in HSE06. That is also its band gap.", "The transition across r²SCAN+rVV10's least direct gap, at L, is forbidden or nearly so: its Kane energy 2|p|²/m is under 0.01 eV. The first transition at that point whose mean Kane energy is 1 eV or more lies 1.00 eV higher.", "Up to 10 eV, the mean ε₂, smoothed by 0.1 eV, has 5 peaks, of which the lowest in energy and the most prominent are 0.78 at 3.1 eV, 5.0 at 4.3 eV, 5.0 at 4.9 eV and 5.2 at 7.3 eV.", "The index rises by 0.1064 from 656 to 486 nm, for an Abbe number of 10.4, which doesn't count, since the crystal absorbs at or near those wavelengths.", "Sunlight (AM1.5G) offers 4.9 mA/cm² above the band gap of 2.61 eV, of which a film 500 nm thick on a mirror, with no reflection at its front, absorbs 2.8. With only the radiative loss of a perfect absorber with that gap, a film's efficiency would be 5.9%.", "In a magnet one shift for all transitions is crude, and those within an ion's own shell, which colour many such crystals, are missing. If p, d or f levels of Cm and I form a band edge, spin–orbit coupling mixes them, which can brighten a weak or forbidden transition, though not one that parity forbids. r²SCAN+rVV10 misplaces the f levels of Cm, so the transitions from or to them are unreliable.", "The remaining notes are on the crystal's structure and ground state.", "The magnetic order is undecided, since the lowest states are too close to rank with confidence.", "The gap depends on the order: in r²SCAN+rVV10 and on the same k-points, another state, with opposed spins and no net moment, has a gap that is 0.07 eV wider."]}, "run_times": {"this_property": ["HSE06 single point with band energies (10 atoms, 16 k-points, bands at 2 k-points, spin-polarised): 59 s on 16 vCPUs (AMD EPYC).", "r²SCAN+rVV10 single point with independent-particle optics, 2 runs (10 atoms, 128 k-points, spin-polarised): 1.7 min (1 k-point for the optics, 37 empty bands) and 20 min (93 empty bands, k·p interpolation between the k-points) on 4 vCPUs (Intel Xeon).", "Together these used 1.7 vCPU-hours."]}}